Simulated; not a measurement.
{"formula": "HfZrO4", "space_group": "Cmmm", "property": "a dopant's or impurity's charge states, levels and formation energy", "of": {"defect": "P on Zr's site"}, "series": ["Guests on Zr's site in HfZrO4 (Cmmm)", "P on Zr's site in different crystals"], "results": {"r²SCAN": {"method": {"name": "r²SCAN supercell at one k-point, searched from several starting structures in PBEsol, corrected for its size, and set against HSE06's band edges, with the energies of the states that are stable or nearly so from a larger supercell of 144 atoms", "program": "VASP 6.6.1 for the supercells and the alignment of the band edges, and our DFT code for the host's permittivities, gap in HSE06 and competing phases, with our own scripts for the search, the relaxations and the size correction", "known_error": "As it's run here, 16 levels of single donors were 0.12 eV from measured ones on average, or 39% of their mean depth. It gave no value for 4 more, which may be the harder ones. The tests of the method as it's run here weren't blind: the calculation, and our rules for which values count, were refined after results on those cases had been seen, though nothing was fitted to them. With earlier builds and no larger supercell, a blind test missed our pass mark on 20 donors, whose depths were 0.15 eV from measured ones on average (75% of the mean depth). Formation energies were checked only for 8 interstitial 3d metals in Si, and were 0.43 eV (16%) from measured ones on average, and mostly too low.", "formation_energies": "They are VASP's, all lowered by 0.06 eV, which is our DFT code's difference from it on single points at a charge of +1, each with its own elements. That is because VASP's PAW files here are lighter."}, "values": {"host_band_gap_in_HSE06_eV": 5.3, "stable_charges": [1, -1], "transition_levels": [{"charges": "+1/-1", "above_valence_band_eV": 3.48, "below_conduction_band_eV": 1.82}], "formation_energy_with_fermi_level_at_valence_band_top_eV": {"+1": -0.22, "0": 3.49, "-1": 6.75}, "formation_energy_with_fermi_level_in_mid_gap_eV": 2.43, "growth_for_these_energies": {"favours_the_defect": "most", "chemical_potentials_from_elements_at_0_K_eV": {"P": 0.0, "Zr": -4.17}, "in_equilibrium_with": ["the phases into which the crystal would decompose, in its place", "elemental P", "solid Hf₂O(PO₄)₂ from the Materials Project", "solid ZrO₂ from the Materials Project", "solid HfO₂ from the Materials Project"]}}, "bader_charges": {"method": "Bader's partition of r²SCAN's density in our DFT code, on VASP's structures and spins, in units of e. They are usually much smaller than formal charges.", "by_the_cell's_charge": {"+1": {"guest": 3.83, "atom_that_it_replaces": 2.72, "nearest_neighbours": [{"element": "O", "count": 4, "mean_charge": -1.53, "in_the_perfect_crystal": -1.36}]}, "−1": {"guest": 2.28, "atom_that_it_replaces": 2.72, "nearest_neighbours": [{"element": "O", "count": 3, "mean_charge": -1.48, "in_the_perfect_crystal": -1.36}]}}}, "second_code": {"method": "Our DFT code repeated the stable states in r²SCAN as single points on VASP's structures and spins, with its own PAW files and its own energies of the elements. It then searched each for a lower electronic state, with the spin free and the atoms held. The structures, the band edges, any change in a larger supercell and any hydrogen-like estimate are taken from the first calculation, so those aren't checked.", "levels_above_valence_band": {"(+1/−1)": {"VASP_eV": 3.48, "dft_eV": 3.52, "difference_as_percent_of_the_gap": 0.7}}, "formation_energy_from_the_elements_in_mid_gap": {"VASP_eV": 6.66, "dft_eV": 6.6, "difference_as_percent": -0.9}, "search_by_charge": {"+1": "It found no state more than 0.05 eV lower.", "−1": "It found no state more than 0.05 eV lower."}}, "g0w0": {"method": "Our DFT code ran G₀W₀ from r²SCAN, without spin–orbit coupling, on the host's own cell, with a k-mesh of 5×3×3, and on the defect's closed shells, with the supercell's 72 sites and one k-point. A closed shell's quasiparticle gives the level with the atoms held, and our own code corrects that for the cell's size, taking its charge as a point. VASP's energy of the relaxation that follows is added where an electron leaves, and subtracted where one arrives. A level that takes several electrons at once is the mean of its steps. These levels weren't converged in the cell's size or checked against measurements, and a d or f level can depend strongly on the functional from which G₀W₀ starts.", "host's_gap_eV": 5.73, "levels": {"(+1/−1)": {"r²SCAN's_level_as_percent_of_HSE06's_gap": 66, "no_value_in_G₀W₀": "Some of the charge went to a band."}}}}, "HSE06": {"method": {"name": "HSE06 supercell at one k-point, with the atoms relaxed from where r²SCAN left them after a search in PBEsol, and corrected for its size, with r²SCAN's changes of energy in a larger supercell of 144 atoms", "program": "Our DFT code, after the semilocal runs in VASP 6.6.1, with our own scripts for the search, the relaxations and the size correction", "known_error": "As it's run here, 19 levels of single donors were 0.10 eV from measured ones on average, or 32% of their mean depth. It gave no value for 1 more, which may be the harder ones. The tests of the method as it's run here weren't blind: the calculation, and our rules for which values count, were refined after results on those cases had been seen, though nothing was fitted to them. With an earlier build of VASP, no larger supercell and the atoms held, a blind test missed our pass mark on 20 donors, whose depths were 0.13 eV from measured ones on average (59% of the mean depth)."}, "values": {"host_band_gap_eV": 5.36, "stable_charges": [1, -1], "transition_levels": [{"charges": "+1/-1", "above_valence_band_eV": 3.59, "below_conduction_band_eV": 1.76}]}}, "DD-RSH-CAM": {"method": {"name": "DD-RSH-CAM supercell at one k-point, with the atoms relaxed from where r²SCAN left them after a search in PBEsol, and corrected for its size, with r²SCAN's changes of energy in a larger supercell of 144 atoms", "program": "Our DFT code, after the semilocal runs in VASP 6.6.1, with our own scripts for the search, the relaxations and the size correction", "known_error": "As it's run here, 20 levels of single donors were 0.15 eV from measured ones on average, or 50% of their mean depth, and mostly too deep. The tests of the method as it's run here weren't blind: the calculation, and our rules for which values count, were refined after results on those cases had been seen, though nothing was fitted to them. With an earlier build of VASP, no larger supercell and the atoms held, a blind test missed our pass mark on 17 donors, whose depths were 0.19 eV from measured ones on average (79% of the mean depth)."}, "values": {"host_band_gap_eV": 6.52, "stable_charges": [1, -1], "transition_levels": [{"charges": "+1/-1", "above_valence_band_eV": 4.45, "below_conduction_band_eV": 2.07}]}}}, "agreement": "The functionals r²SCAN, HSE06 and DD-RSH-CAM agree that this defect can turn positive (a donor level) or negative (an acceptor level), and that it is stable at a charge of +1 and −1. A level counts here however deep it is, and needn't dope the crystal. The one level that can be compared is (+1/−1): r²SCAN, HSE06 and DD-RSH-CAM put it 66%, 67% and 68% of the way up their gaps, and differ by 2% of the gap. These results aren't independent: the hybrids start from r²SCAN's structures and spins, or from each other's, and try no other charge, and r²SCAN takes HSE06's band edges.", "formation_energy_from_the_elements_in_mid_gap": {"about": "The guest comes from its element at 0 K, and any atom that it replaces returns to its own, so no compound limits their chemical potentials. The Fermi level is in the middle of HSE06's gap, and each method has its own lowest charge there. The elements have r²SCAN's structures and magnetic orders in each method, but for weak moments and moves worth under 0.05 eV, and any change that r²SCAN found in a larger supercell is added in each. Unless it's noted otherwise, the r²SCAN and rev-vdW-DF2 values are VASP's, shifted by our DFT code's difference from it on single points in r²SCAN. The HSE06 value comes from the same code and supercells as its levels, with no dispersion forces. The rev-vdW-DF2 value comes from single points in VASP on r²SCAN's structures and spins, at each charge within 0.5 eV of the lowest in r²SCAN. HSE06's and rev-vdW-DF2's formation energies haven't been checked against measurements. HSE06's value rests on elemental Zr, and a hybrid is poorly suited to a metal with partly filled d bands.", "r²SCAN": {"program": "VASP, shifted towards our DFT code", "charge": 1, "energy_eV": 6.6}, "HSE06": {"program": "our DFT code", "charge": 1, "energy_eV": 6.37, "by_charge_with_fermi_level_at_valence_band_top_eV": {"+1": 3.69, "−1": 10.88}}, "rev-vdW-DF2": {"program": "VASP, shifted towards our DFT code", "charge": 1, "energy_eV": 6.53}, "agreement": {"on_the_sign": "they agree", "spread_eV": 0.23, "spread_as_percent_of_the_mean_size": 4}}, "explaining_quantities": {"about": "These are for the first supercell, and the charges that came out stable, except those whose energy is only an estimate. Each functional relaxes from the last one's structure, and stops once it's predicted to gain under 8 meV more (16 in r²SCAN, after its first step), so distances may be a few hundredths of an Å off its own minimum, or still the last one's. One k-point can split bonds that should be equal, by as much as 6% for a soft centre in a narrow gap, and so a splitting of that size doesn't show a real distortion. A guest's move off its site may be false too. Orbitals are Kohn–Sham ones at the supercell's one k-point, which misses the band edges, and count from that functional's own valence-band top with no correction for the cell's charge, so they aren't transition levels. The nearest atoms needn't all be bonded.", "host_band_edges_on_r²SCAN's_structure_with_the_mean_potentials_aligned": {"r²SCAN": {"valence_band_top_eV": 0.0, "conduction_band_bottom_eV": 4.17}, "HSE06": {"valence_band_top_eV": -0.7, "conduction_band_bottom_eV": 4.59}}, "host_static_permittivity_in_r²SCAN_principal_values": [27.3, 30.3, 32.2], "r²SCAN": {"moments_and_shares": "within VASP's atomic spheres", "nearest_atoms_of_the_replaced_atom_Å": {"O": [2.11, 2.11, 2.11, 2.11, 2.11, 2.11]}, "by_charge": {"+1": {"nearest_atoms_Å": {"O": [1.57, 1.58, 1.58, 1.58, 2.79, 2.88]}, "guest_off_its_site_Å": 0.68, "largest_move_of_a_host_atom_Å": 0.71, "the_cell's_moment_μB": 0, "highest_filled_orbital": {"eV": -0.1, "percent_on_the_guest": 0}, "lowest_empty_orbital": {"eV": 4.32, "percent_on_the_guest": 2}}, "-1": {"nearest_atoms_Å": {"O": [1.68, 1.71, 1.72, 2.64, 2.66, 2.67]}, "guest_off_its_site_Å": 0.53, "largest_move_of_a_host_atom_Å": 0.24, "the_cell's_moment_μB": 0, "highest_filled_orbital": {"eV": 1.62, "percent_on_the_guest": 37}, "lowest_empty_orbital": {"eV": 4.37, "percent_on_the_guest": 0}}}}, "HSE06": {"moments_and_shares": "Hirshfeld's and Voronoi's, in our DFT code", "nearest_atoms_of_the_replaced_atom_Å": {"O": [2.1, 2.1, 2.1, 2.1, 2.11, 2.11]}, "by_charge": {"+1": {"nearest_atoms_Å": {"O": [1.56, 1.56, 1.57, 1.57, 2.81, 2.91]}, "guest_off_its_site_Å": 0.69, "largest_move_of_a_host_atom_Å": 0.72, "the_cell's_moment_μB": 0, "highest_filled_orbital": {"eV": -0.1, "percent_on_the_guest": 0}, "lowest_empty_orbital": {"eV": 5.51, "percent_on_the_guest": 1}}, "-1": {"nearest_atoms_Å": {"O": [1.67, 1.7, 1.71, 2.65, 2.69, 2.7]}, "guest_off_its_site_Å": 0.54, "largest_move_of_a_host_atom_Å": 0.26, "the_cell's_moment_μB": 0, "highest_filled_orbital": {"eV": 1.87, "percent_on_the_guest": 42}, "lowest_empty_orbital": {"eV": 5.53, "percent_on_the_guest": 0}}}}, "DD-RSH-CAM": {"moments_and_shares": "Hirshfeld's and Voronoi's, in our DFT code", "nearest_atoms_of_the_replaced_atom_Å": {"O": [2.09, 2.09, 2.09, 2.09, 2.11, 2.11]}, "by_charge": {"+1": {"nearest_atoms_Å": {"O": [1.54, 1.54, 1.55, 1.56, 2.86, 2.96]}, "guest_off_its_site_Å": 0.71, "largest_move_of_a_host_atom_Å": 0.75, "the_cell's_moment_μB": 0, "highest_filled_orbital": {"eV": -0.08, "percent_on_the_guest": 0}, "lowest_empty_orbital": {"eV": 6.66, "percent_on_the_guest": 1}}, "-1": {"nearest_atoms_Å": {"O": [1.65, 1.67, 1.67, 2.73, 2.79, 2.79]}, "guest_off_its_site_Å": 0.59, "largest_move_of_a_host_atom_Å": 0.32, "the_cell's_moment_μB": 0, "highest_filled_orbital": {"eV": 2.22, "percent_on_the_guest": 47}, "lowest_empty_orbital": {"eV": 6.7, "percent_on_the_guest": 0}}}}}, "structure": {"host": {"relaxed_in": "r²SCAN", "relaxed_by": "our DFT code", "cell": {"a": 6.855, "b": 6.871, "c": 3.238}, "sites": [["Hf", "2a", 0, 0, 0], ["Zr", "2c", 0.5, 0, 0.5], ["O", "4g", 0.3043, 0, 0], ["O", "4j", 0, 0.1935, 0.5]], "starting_structure": "a calculated one from the Materials Project"}, "defect_in_r²SCAN": {"supercell_vectors_Å": [[6.855, -6.871, 0.0], [-6.855, -6.871, 0.0], [0.0, 0.0, -9.715]], "the_16_nearest_atoms_from_the_guest_by_charge_Å": {"+1": [["O", 0.66, 0.44, -1.35], ["O", -0.22, -1.54, -0.23], ["O", 1.05, 0.27, 1.15], ["O", -1.29, 0.44, 0.8], ["O", -0.29, 2.75, -0.32], ["O", -1.83, 0.44, -2.18], ["Zr", -0.38, 0.51, 2.99], ["O", 3.15, -0.83, -0.34], ["O", -0.37, -1.61, 2.88], ["Hf", -0.3, -3.05, 1.37], ["Zr", -0.37, 0.52, -3.4], ["Hf", 3.19, 0.49, 1.3], ["O", 3.09, 1.82, -0.31], ["Hf", -0.32, -2.98, -1.99], ["O", 1.77, -2.97, 1.3], ["Hf", 3.19, 0.51, -1.91]], "-1": [["O", 0.0, -1.66, -0.25], ["O", -1.24, 0.15, 1.17], ["O", 1.25, 0.15, 1.17], ["O", 0.0, 2.61, -0.39], ["O", -1.47, 0.26, -2.2], ["O", 1.48, 0.26, -2.21], ["Zr", 0.01, 0.35, 2.96], ["O", 0.0, -1.79, 2.88], ["Hf", 0.0, -3.14, 1.3], ["Zr", 0.0, 0.38, -3.48], ["O", -3.46, -0.99, -0.41], ["O", 3.46, -0.99, -0.41], ["Hf", -3.42, 0.32, 1.19], ["Hf", 3.42, 0.32, 1.19], ["Hf", 0.0, -3.03, -2.03], ["O", 0.0, 2.45, 2.82]]}}}, "notes": {"on all the methods": ["Charges from +1 to −1 were calculated, in a supercell of 72 atoms whose images lie 9.7 Å apart. There, at one mean-value k-point, away from Γ, VASP relaxed 37 defect structures with PBEsol, and then, with r²SCAN, the best at each charge that the defect held. A relaxation stops, often at its first step in the second functional, once it is predicted to gain under 4 meV more in the first or 8 meV in the second (16 after its first step), and that gain is counted. One that runs out of steps may have up to 50 meV left. The size correction (after Kumagai and Oba) uses a static permittivity of 27 to 32 by axis. Of the structures in PBEsol, 20 began from random distortions, at charges of +1, 0 and −1, and one of these came to no usable end. Where PBEsol left other forms near the best there, the lowest few were relaxed in r²SCAN too. Last, two in PBEsol began from the best structure of a nearby charge. That stage, with its finds carried to nearby charges, lowered the first supercell's own state by 0.61 eV at +1 and 0.08 eV at 0. Since the first supercell's size can decide between close structures, one more of them, at a charge of −1, was relaxed in r²SCAN in a larger one too. No clearly lower state came of that.", "Only the nearest neighbours are listed, so longer bonds may be left out.", "Every value leaves out spin–orbit coupling, which in r²SCAN hardly changes the host's gap.", "The host was relaxed with its symmetry kept. On a coarser k-mesh that both codes took, VASP's gap with the supercell's PAW files differs from our DFT code's in HSE06 by −0.014 eV (−0.3%), and in DD-RSH-CAM by −0.007 eV (−0.1%).", "DD-RSH-CAM's share of exact exchange comes from the electronic permittivity in r²SCAN, and wasn't made self-consistent. Fitted to the screening in the random-phase approximation on r²SCAN's bands, its inverse range is 1.44 Å⁻¹.", "The search can still miss a lower structure. In 91 settled defects of a random sample, twelve further random starting structures at each charge that they held lowered the least energy at some Fermi level by over 0.1 eV in 11, in r²SCAN's first supercell. The median of those falls was 0.4 eV (17% of the gap), and the largest 1.9 eV. Counting unstable charges too, 27 of 424 states fell by over 0.1 eV. This record's values include no such further random structures.", "At a charge of 0, the stage with random starts replaced the search's earlier state, for a gain of under 0.5 eV. That earlier state didn't go on to any larger supercell or hybrid, where it could be the lower. ", "To scale any error here, 0.1 eV is 1.9% of this crystal's gap in HSE06. The tests and other runs of ours that the methods' notes cite mostly used earlier builds of the programs."], "on r²SCAN": ["Aligned by the mean electrostatic potential, HSE06's valence-band top lies 0.70 eV below r²SCAN's, and its conduction-band bottom 0.42 eV above r²SCAN's, whose gap is 4.17 eV with the supercell's settings. Unless it is said below, a deep level stays put while those edges move, so its depth changes by that edge's shift.", "With r²SCAN, VASP also relaxed the states that are stable or nearly so in a larger supercell, of 144 atoms whose images lie 13.7 Å apart, and corrected them likewise. That changed their energies by +0.09 eV at +1, −0.04 eV at 0 and +0.10 eV at −1. The results include those changes, while the structures and the relaxation that follows a capture are the first cell's. Any other charge takes the change of the nearest one that was repeated. Counting from the valence-band top, the first cell alone gave (+1/−1) at 3.48 eV.", "The level (+1/−1) takes more than one electron at once (negative U), and there the charge 0 lies 0.23 eV higher.", "At a charge of +1, it has 4 O at 1.58 Å, where Zr had 6 O at 2.10 Å (of which 2 O are now 2.79 to 2.88 Å away), and lies 0.7 Å off the site, and 2 O atoms have moved 0.6 to 0.7 Å towards the defect's site. At a charge of −1, it has 3 O at 1.68 to 1.72 Å, where Zr had 6 O at 2.10 Å (of which 3 O are now 2.64 to 2.67 Å away), and lies 0.5 Å off the site.", "These energies put the crystal 53 meV per atom above its competing phases of other formulas, so it is taken as level with them, which narrows the chemical potentials' range or fixes them.", "At a charge of −1 the defect can capture a hole from the valence-band top, which frees 3.25 eV. Its luminescence isn't settled, since in one parabola the forces would account for under half of the relaxation within the cell (as where a bond forms or breaks, or more rarely where one k-point sets the two states' unlike orientations apart in energy). The atoms then move, by 5.9 amu^½ Å in mass-weighted distance. Any error in HSE06's gap passes into these energies. This capture is at the level (0/−1), 3.25 eV above the valence-band top and 2.04 eV below the conduction-band bottom. That isn't among the levels above, since the state at a charge of 0 misses being stable by 0.23 eV where it comes nearest. In that state, with one unpaired electron and 49% of the atoms' spin on one P, it has 3 O at 1.58 Å, where Zr had 6 O at 2.10 Å (of which 3 O are now 2.58 to 2.64 Å away), and lies 0.6 Å off the site.", "O₂ is taken as no richer than at 1000 K and 1 bar, and all else is at 0 K. With the Fermi level less than 0.22 eV above the valence-band top its energy is below zero, so it would form until it had pushed the Fermi level back. No growth is in equilibrium with so unstable a crystal. ", "HSE06 often makes so wide a gap too narrow, by a few tenths of an eV or, in the widest, by over 2 eV, so levels may lie further from one edge or both than is given, and one just inside the true gap may be missed. The edges' error also passes into the formation energies of charged states, and of those with a shallow or localised carrier.", "The chemical potentials rest on energies at 0 K in r²SCAN, by our DFT code, of the elements, the host and any competing phases, each relaxed within its symmetry and searched for lower magnetic states in small cells. Those phases were picked from lists of known and predicted crystals by earlier calculations and learned potentials' estimates, so one may have been missed. Unmeasured cells that seem to be only the host with a little of the guest weren't counted."], "on HSE06": ["Our DFT code then relaxed the perfect cell and three of the defect's structures in HSE06, on the same lattice. The perfect cell's atoms moved by up to 0.01 Å, which gained 0.09 eV, and the defect's structures were given the same moves beforehand. The valence-band top and the gap of 5.36 eV are HSE06's by our DFT code for the crystal's own cell, whose atoms were relaxed likewise, but on a k-mesh and with its symmetry kept. That widened the gap by 0.06 eV.", "At each structure's end our DFT code searched for a lower electronic state, with the net spin free. The atoms were held in that search, so it can miss a state that is lower only once they have moved. For the states that count it found none more than 0.03 eV lower.", "With r²SCAN, VASP also relaxed the states that are stable or nearly so in a larger supercell, of 144 atoms whose images lie 13.7 Å apart, and corrected them likewise. That changed their energies by +0.09 eV at +1, −0.04 eV at 0 and +0.10 eV at −1. HSE06 wasn't run in that cell, and its energies at those charges are given the same changes. Any other charge takes the change of the nearest one that was repeated.", "As the Fermi level rises through the gap, the defect's charge goes from +1 to −1. (+1/−1) lies 3.59 eV above the valence-band top and 1.76 eV below the conduction-band bottom. It takes more than one electron at once (negative U), and there the charge 0 lies 0.41 eV higher.", "Counting from the valence-band top, the study from r²SCAN's energies, in HSE06's gap of 5.30 eV on r²SCAN's structure, has (+1/−1) at 3.48 eV.", "At a charge of +1, it has 4 O at 1.56 Å, where Zr had 6 O at 2.10 Å (of which 2 O are now 2.81 to 2.91 Å away), and lies 0.7 Å off the site, and 2 O atoms have moved 0.6 to 0.7 Å towards the defect's site. At a charge of −1, it has 3 O at 1.67 to 1.71 Å, where Zr had 6 O at 2.10 Å (of which 3 O are now 2.65 to 2.70 Å away), and lies 0.5 Å off the site.", "The defect's own relaxation in HSE06 gained 0.02 eV at +1, 0.01 eV at 0 and 0.02 eV at −1.", "The following capture's numbers are only for information, and aren't settled, since one of its two states isn't counted as stable. At a charge of −1 the defect can capture a hole from the valence-band top, which frees 3.19 eV. Its luminescence isn't settled, since in one parabola the forces would account for under half of the relaxation within the cell (as where a bond forms or breaks, or more rarely where one k-point sets the two states' unlike orientations apart in energy), so these numbers are only for information. The atoms then move, by 6.1 amu^½ Å in mass-weighted distance, and give 1.49 eV to phonons, so the emission peaks at 1.69 eV. Of that relaxation, 0.37 eV is the correction for the cell's size, mostly for the ions' polarisation beyond it. The motion and its forces are only those within the cell. By the forces that set off that motion, the phonons' mean energy is 74 meV, and so the Huang–Rhys factor is 20. That makes the band 0.78 eV wide at half its height in the cold, and 0.83 eV at 300 K. The two states' parabolas cross 0.48 eV up, which is the classical barrier to capture without light. Any error in HSE06's gap passes into these energies. This capture is at the level (0/−1), 3.19 eV above the valence-band top and 2.17 eV below the conduction-band bottom. That isn't among the levels above, since the state at a charge of 0 misses being stable by 0.41 eV where it comes nearest. In that state, with one unpaired electron and 53% of the atoms' spin on one P, it has 3 O at 1.58 Å, where Zr had 6 O at 2.10 Å (of which 3 O are now 2.58 to 2.64 Å away), and lies 0.6 Å off the site.", "HSE06 often makes so wide a gap too narrow, by a few tenths of an eV or, in the widest, by over 2 eV, so levels may lie further from one edge or both than is given, and one just inside the true gap may be missed."], "on DD-RSH-CAM": ["Our DFT code then relaxed the perfect cell and three of the defect's structures in DD-RSH-CAM, on the same lattice. The perfect cell's atoms moved by up to 0.02 Å, which gained 0.13 eV, and the defect's structures were given the same moves beforehand. The valence-band top and the gap of 6.52 eV are DD-RSH-CAM's by our DFT code for the crystal's own cell, whose atoms were relaxed likewise, but on a k-mesh and with its symmetry kept. That widened the gap by 0.09 eV. DD-RSH-CAM's share of exact exchange falls from 100% at short range to 22% at long range, which is the inverse of the crystal's electronic permittivity, and is half way between at 0.3 Å. Where a band edge is made of d levels whose shell isn't full, DD-RSH-CAM's gap can be far too wide: by 1 to 3 eV in the monoxides from MnO to NiO (Liu et al., 2020, J. Phys.: Condens. Matter 32, 015502). In our tests it is 0.7 eV too wide in TiO₂, whose shell is empty, and in LiCoO₂, whose cobalt has no moment, it is 6.5 eV where HSE06 gives 4.2.", "At each structure's end our DFT code searched for a lower electronic state, with the net spin free. The atoms were held in that search, so it can miss a state that is lower only once they have moved. For the states that count it found none more than 0.03 eV lower.", "With r²SCAN, VASP also relaxed the states that are stable or nearly so in a larger supercell, of 144 atoms whose images lie 13.7 Å apart, and corrected them likewise. That changed their energies by +0.09 eV at +1, −0.04 eV at 0 and +0.10 eV at −1. DD-RSH-CAM wasn't run in that cell, and its energies at those charges are given the same changes. Any other charge takes the change of the nearest one that was repeated.", "As the Fermi level rises through the gap, the defect's charge goes from +1 to −1. (+1/−1) lies 4.45 eV above the valence-band top and 2.07 eV below the conduction-band bottom. It takes more than one electron at once (negative U), and there the charge 0 lies 0.45 eV higher.", "Counting from the valence-band top, the study from r²SCAN's energies, in HSE06's gap of 5.3 eV, has (+1/−1) at 3.48 eV. That puts (+1/−1) 1.82 eV below HSE06's conduction-band bottom.", "At a charge of +1, it has 4 O at 1.55 Å, where Zr had 6 O at 2.09 Å (of which 2 O are now 2.86 to 2.96 Å away), and lies 0.7 Å off the site, and 2 O atoms have moved 0.6 to 0.7 Å towards the defect's site. At a charge of −1, it has 3 O at 1.66 Å, where Zr had 6 O at 2.09 Å (of which 3 O are now 2.73 to 2.79 Å away), and lies 0.6 Å off the site.", "The defect's own relaxation in DD-RSH-CAM gained 0.09 eV at +1, 0.06 eV at 0 and 0.09 eV at −1.", "The following capture's numbers are only for information, and aren't settled, since one of its two states isn't counted as stable. At a charge of −1 the defect can capture a hole from the valence-band top, which frees 4.00 eV. Its luminescence isn't settled, since in one parabola the forces would account for under half of the relaxation within the cell (as where a bond forms or breaks, or more rarely where one k-point sets the two states' unlike orientations apart in energy), so these numbers are only for information. The atoms then move, by 6.5 amu^½ Å in mass-weighted distance, and give 1.59 eV to phonons, so the emission peaks at 2.41 eV. Of that relaxation, 0.38 eV is the correction for the cell's size, mostly for the ions' polarisation beyond it. The motion and its forces are only those within the cell. By the forces that set off that motion, the phonons' mean energy is 76 meV, and so the Huang–Rhys factor is 21. That makes the band 0.82 eV wide at half its height in the cold, and 0.86 eV at 300 K. The two states' parabolas cross 0.91 eV up, which is the classical barrier to capture without light. Any error in DD-RSH-CAM's gap passes into these energies. This capture is at the level (0/−1), 4.00 eV above the valence-band top and 2.52 eV below the conduction-band bottom. That isn't among the levels above, since the state at a charge of 0 misses being stable by 0.45 eV where it comes nearest. In that state, with one unpaired electron and 55% of the atoms' spin on one P, it has 3 O at 1.56 Å, where Zr had 6 O at 2.09 Å (of which 3 O are now 2.67 to 2.72 Å away), and lies 0.7 Å off the site."]}, "run_times": ["HSE06 single point, with a search for lower states, in our DFT code (72 atoms): 493 s on 8 vCPUs (AMD EPYC).", "HSE06 relaxation, with a search for lower states, in our DFT code, 3 runs (72 atoms): 308 to 928 s each on 8 vCPUs (AMD EPYC, Intel Xeon).", "HSE06 band edges of the host in our DFT code (6 atoms): 9 s on 16 vCPUs (AMD EPYC).", "HSE06 relaxation of the host's own cell in our DFT code (6 atoms): 38 s on 8 vCPUs (Intel Xeon).", "HSE06 band edges of the host in our DFT code (6 atoms): 15 s on 8 vCPUs (AMD EPYC).", "HSE06 relaxation, with a search for lower states, in our DFT code (72 atoms): 19 s on one H200.", "HSE06 relaxation, with a search for lower states, in our DFT code (72 atoms): 32 s on one H100.", "DD-RSH-CAM single point, with a search for lower states, in our DFT code (72 atoms): 762 s on 8 vCPUs (AMD EPYC).", "DD-RSH-CAM relaxation, with a search for lower states, in our DFT code, 3 runs (72 atoms): 475 to 1,194 s each on 8 vCPUs (AMD EPYC).", "DD-RSH-CAM band edges of the host in our DFT code (6 atoms): 15 s on 16 vCPUs (AMD EPYC).", "DD-RSH-CAM relaxation of the host's own cell in our DFT code (6 atoms): 37 s on 8 vCPUs (AMD EPYC).", "DD-RSH-CAM band edges of the host in our DFT code (6 atoms): 45 s on 8 vCPUs (Intel Xeon).", "DD-RSH-CAM relaxation, with a search for lower states, in our DFT code (72 atoms): 52 s on one H100.", "DD-RSH-CAM relaxation, with a search for lower states, in our DFT code (72 atoms): 40 s on one H200.", "HSE06 single point, with a search for lower states, in our DFT code (72 atoms): 26 s on one H100.", "DD-RSH-CAM single point, with a search for lower states, in our DFT code (72 atoms): 30 s on one H200.", "HSE06 single point of a reference in our DFT code, 2 runs (2 to 4 atoms): 20 to 41 s each on 8 vCPUs (AMD EPYC).", "r²SCAN single point, with a search for lower states, in our DFT code, 3 runs (72 atoms): 48 to 51 s each on 8 vCPUs (AMD EPYC).", "r²SCAN single point of a reference in our DFT code, 2 runs (2 to 4 atoms): 3 to 8 s each on 8 vCPUs (AMD EPYC).", "G₀W₀ of the host in our DFT code (6 atoms): 7 s on 16 vCPUs (AMD EPYC).", "G₀W₀ of a doped supercell in our DFT code, 2 runs (72 atoms): 66 to 79 s each on 16 vCPUs (AMD EPYC)."]}